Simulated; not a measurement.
{"formula": "RbFeCrF6", "space_group": "C2", "property": "Bader charges", "method": {"name": "r²SCAN+U (U = 2.5 eV on Fe and 1 eV on Cr), with Bader's analysis of the density", "program": "our DFT code", "known_error": "In our tests on over 100 crystals, our DFT code's and VASP's mean charges of an element differed by 0.01 e in the median, and by about 0.3 e at most, in perchlorates, where our DFT code's match a calculation with all the electrons."}, "notes": ["A Bader charge is not an oxidation state: in a salt it's usually smaller, and in an alloy it also counts how the atoms share the space.", "Our own script averages the atoms' charges, and gives any maximum of the density on a bond between two like atoms of a non-metal or metalloid to those atoms.", "The remaining notes are on the crystal's structure and ground state.", "The crystal's structure is within 0.1 Å of space group P312.", "In our tests on five chlorides and bromides, the gap in r²SCAN with a U was up to 1.5 eV too narrow. We have tested no fluoride, whose gap may be several eV too narrow.", "r²SCAN+U can choose the wrong magnetic order, or give one to a crystal that really has none.", "With a U, an order of the d orbitals can distort a crystal far more than it really does."], "caution": "The crystal's structure or ground state is in some doubt; see the notes after the results.", "values": {"mean_charges_e": {"Rb": 0.94, "Fe": 1.6, "Cr": 2.05, "F": -0.76}, "mean_basin_volumes_Å3": {"Rb": 26.9, "Fe": 10.2, "Cr": 7.5, "F": 15.7}}, "structure": {"cell": {"a": 5.349, "b": 9.35, "c": 6.036, "beta": 90.08}, "sites": [["Rb", "2a", 0, 0, 0], ["Fe", "2b", 0, 0.6664, 0.5], ["Cr", "2b", 0, 0.334, 0.5], ["F", "4c", 0.1233, 0.4901, 0.3231], ["F", "4c", 0.1653, 0.1953, 0.3197], ["F", "4c", 0.1989, 0.8205, 0.3271]], "relaxed_in": "r²SCAN+U (U = 2.5 eV on Fe and 1 eV on Cr)", "starting_structure": "a calculated one from the Alexandria database"}, "ground_state": {"method": "r²SCAN+U", "program": "our DFT code", "energy_above_hull_meV_per_atom": 22, "magnetic_order": "ferromagnetic", "kind_of_order_is_decided_in_this_method": false}, "notes_on_the_results": {"notes": ["The basins leave out 8% of the cell, where the density is under 0.001 electrons per bohr³.", "The remaining notes are on the crystal's structure and ground state.", "The crystal's relaxation began in space group P312 with 9 atoms in the primitive cell, and didn't keep that symmetry.", "The crystal lies 22 meV per atom above another structure of this formula, one built by analogy with a form of RbCoCrF₆, in space group Imma.", "The magnetic order is undecided, since the lowest states are too close to rank with confidence."]}, "run_times": {"this_property": ["Our DFT code, r²SCAN+U single point with Bader charges (9 atoms, 320 k-points, spin-polarised): 46 s on 16 vCPUs (Intel Xeon)."]}}